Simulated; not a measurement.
{"formula": "BaBr2·2H2O", "space_group": "C2/c", "property": "band gap under pressure", "method": {"name": "r²SCAN, from cells of slightly less and more volume with the shape and atoms relaxed, at 0 K", "program": "dft", "known_error": "In our tests of r²SCAN on nine mostly stiff crystals without moments, the gap's dE/d ln V was on average 1.0 eV from the measured one and its dE/dP 7 meV per GPa, though a soft crystal's error per GPa can be many times that."}, "notes": ["The remaining notes are on the crystal's structure and ground state.", "The gap in r²SCAN is typically 20 to 30% too narrow, by our tests."], "structure": {"cell": {"a": 10.496, "b": 7.165, "c": 8.381, "beta": 113.53}, "sites": [["Ba", "4e", 0, 0.1023, 0.25], ["O", "8f", 0.0073, 0.2387, 0.9408], ["H", "8f", 0.073, 0.3136, 0.6306], ["H", "8f", 0.0869, 0.3154, 0.95], ["Br", "8f", 0.2172, 0.4758, 0.3519]], "relaxed_in": "r²SCAN", "starting_structure": "a calculated one from the Materials Project"}, "values": {"gap_slope_with_pressure_meV_per_GPa": 120, "gap_slope_with_log_volume_eV": -3.35, "least_direct_gap_slope_with_log_volume_eV": -3.35, "hydrostatic_bulk_modulus_GPa": 27.9}, "ground_state": {"method": "r²SCAN", "program": "dft", "energy_above_hull_meV_per_atom": 0, "band_gap_eV": 5.16, "magnetic_order": "none"}, "notes_on_the_results": {"notes": ["With 2% less and more volume (steps of 0.02 in ln V), and the shape and atoms relaxed, the pressure changes by +0.59 and −0.53 GPa, which is a bulk modulus of 27.9 GPa. Each 1% of volume changes a by 0.28%, b by 0.39% and c by 0.35%, and the angles too.", "The r²SCAN gap changes by +66 meV when squeezed and by −68 meV when stretched, so dE/d ln V is −3.35 eV and dE/dP is 120.0 meV per GPa.", "The gap stays direct, so the least direct gap has nearly the same slope."]}, "run_times": {"this_property": ["r²SCAN relaxation in a fixed cell, 7 runs (18 atoms, 144 k-points): from 13 s (2 steps) to 20 s (4 steps) on 16 vCPUs (AMD EPYC), summing to 1.9 min.", "r²SCAN single point with band energies, 3 runs (18 atoms, 45 k-points, bands at 58 k-points): 7 to 9 s each on 16 vCPUs (AMD EPYC), summing to 23 s.", "Together these used 37 vCPU-minutes."]}}